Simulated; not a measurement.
{"material": "amorphous SiO₂/largely crystalline HfO₂ with an oxide layer of 75% Ag and 25% Mo", "family": "dipole layers between amorphous silica and largely crystalline hafnia", "design": {"dopant": "Mo", "codopant": "Ag", "share": 75}, "added_cations_1e14_per_cm2": {"Ag": 5.44, "Mo": 1.81}, "method": "Learned potentials made this structure. NEP89 quenched the two films, and PET-MAD relaxed them, and then, with every mass set to 25 u, melted the middle of the stack at 5000 K, held it at 3200 K for 4.5 ps, cooled it to 1400 K in 9 ps and then to 100 K, and relaxed it. r²SCAN at 500 eV (PAW, Γ point, dipole correction) then relaxed it for up to 12 steps, towards 0.12 eV/Å. Atoms tagged 0 stayed where the potentials put them, and those tagged 2 moved as one body. The undoped stacks' and crystalline oxides' values were calculated beforehand in the DFT code, with the same PAW files. A threshold shift is the vacuum step of a blank, which is the same stack with a layer of HfO₂, less this stack's.", "check_against_measurements": "This method missed its check: for six elements, differences between mean shifts were 0.32 V off, where 0.25 was allowed and predicting no change gives 0.44. That supports a large change's direction, and not its size. The other quantities are unchecked. No measured shift was compared for Ag. No measured shift was compared for Mo.", "limits": "There is no silicon channel, gate metal or fixed charge, and the layer was put at the interface by hand. The potentials have no explicit long-range electrostatics. PET-MAD's energies favour large dipoles more than r²SCAN's do, so it probably exaggerates differences between layers. The slab's free faces can set its gap. The melt's height is fixed by an assumed volume for each oxide, which the added thickness mostly repeats.", "note": "This is one small glass. Its step scatters from glass to glass by 0.6 to 1.2 V, depending on the layer, so only the mean of many is a prediction. A state's shares are as the DFT code divides it among the atoms, and another division would give other shares.", "zero_of_the_shifts": "The blank only adds HfO₂ to HfO₂, which should shift nothing, yet its vacuum step lies 0.26 ± 0.05 V from that of the stack with no layer, for an unknown cause. So the zero of these shifts is unsure by about that much, and those from the blank were mostly more negative than the measured ones.", "threshold_shift_of_all_cells_V": {"mean": -0.892, "standard_error": 0.084, "cells": 124, "mean_from_the_stack_with_no_layer": -0.617}, "r2SCAN": {"vacuum_step_hafnia_less_silica_eV": -0.589, "slab_gap_eV": 2.208, "highest_filled_state_shares": {"Si": 0.0, "O": 0.67, "Hf": 0.03, "Ag": 0.3, "Mo": 0.0}, "lowest_empty_state_shares": {"Si": 0.02, "O": 0.37, "Hf": 0.02, "Ag": 0.04, "Mo": 0.56}, "threshold_shift_V": -0.784, "largest_force_left_eV_per_angstrom": 0.118, "dopants": {"Ag": {"effective_coordination_number": 3.5, "oxygen_bond_angstrom": 2.346, "share_of_its_oxygens_on_Si": 0.37, "share_of_its_oxygens_on_Hf": 0.58}, "Mo": {"effective_coordination_number": 4.52, "oxygen_bond_angstrom": 1.821, "share_of_its_oxygens_on_Si": 0.4, "share_of_its_oxygens_on_Hf": 0.4}}, "Si_O_Si_bridges": 44, "oxygens_on_one_Si": 8, "O_O_bonds": 0}, "structure_from_the_learned_potentials": {"cell_angstrom": [10.5, 10.5, 28.0], "elements": "Si Si Si O Si O Si O O O O Si Si Si Si O O Si O Si Si O O Si O Si O O Si O O Si O Si O Si Si O Si Si Si O O O O O O O O Si O O O O Si O O O O O O O O O O O O O O O O O O Hf Hf O O O O O O O O O Hf O O O O O O O O Hf O O O Hf O Hf O O Hf O Hf Hf Hf O O O Hf O O Hf Hf O O Hf O O Hf Hf O O O Hf Hf O O Hf Hf O Hf O O O O Hf Hf O O Hf O O O Ag O O Ag Ag O O Ag O O Mo O O Ag Ag Mo", "tags": "10111100011101110101110110100110100001000111000001010100100100000101011121111211211122212221211122121122112222222211222211212111121121211212122111111111111111111", "positions_angstrom": [[3.008, 7.055, 10.898], [4.583, 10.281, 5.936], [5.696, 6.094, 10.911], [0.663, 0.099, 10.513], [9.502, 8.751, 12.074], [8.304, 3.705, 9.902], [7.96, 3.932, 8.322], [3.571, 0.845, 5.178], [2.392, 4.998, 7.44], [1.512, 3.472, 12.525], [6.061, 6.862, 9.53], [7.371, 6.755, 13.446], [2.43, 1.911, 5.695], [2.218, 10.227, 10.8], [4.577, 3.196, 10.239], [3.08, 0.591, 9.718], [4.439, 0.126, 7.539], [1.77, 4.353, 11.215], [9.932, 1.533, 7.195], [9.406, 4.602, 10.698], [9.73, 0.748, 10.895], [4.468, 6.916, 11.603], [4.771, 2.489, 8.717], [1.267, 10.378, 13.576], [5.424, 4.561, 10.47], [3.667, 1.329, 8.341], [3.253, 6.463, 9.414], [2.744, 3.464, 5.267], [8.448, 7.494, 6.493], [8.602, 7.73, 12.935], [2.414, 0.137, 12.393], [3.612, 7.319, 6.223], [2.038, 5.951, 11.616], [7.721, 10.218, 5.755], [0.664, 5.128, 5.574], [2.115, 6.365, 8.272], [6.062, 6.389, 7.962], [9.783, 2.119, 11.656], [2.249, 4.91, 5.816], [8.604, 1.15, 8.048], [9.87, 1.815, 5.591], [3.015, 3.667, 10.4], [9.842, 8.29, 10.55], [8.969, 6.045, 10.014], [9.361, 3.34, 5.253], [0.924, 1.578, 5.126], [7.606, 2.42, 7.863], [9.434, 7.773, 7.771], [8.337, 8.736, 5.453], [9.805, 7.232, 9.294], [4.711, 6.505, 7.102], [5.031, 2.178, 11.417], [7.852, 10.403, 7.367], [8.781, 10.217, 11.837], [9.651, 4.77, 5.997], [9.295, 4.494, 7.57], [0.764, 6.634, 9.046], [6.132, 10.405, 5.41], [3.072, 6.178, 5.167], [9.331, 4.475, 12.327], [4.128, 8.732, 5.637], [7.008, 7.414, 7.187], [8.808, 6.131, 5.663], [6.715, 4.896, 7.951], [2.352, 7.602, 7.233], [0.29, 9.151, 13.012], [8.712, 0.802, 5.011], [2.504, 8.609, 10.794], [2.51, 1.845, 7.322], [8.852, 0.805, 9.567], [6.825, 5.972, 12.097], [0.449, 4.298, 10.272], [8.785, 1.826, 22.915], [5.491, 0.003, 18.49], [9.243, 3.648, 18.712], [6.416, 9.079, 16.964], [4.703, 10.036, 14.649], [8.754, 3.577, 20.961], [0.686, 10.403, 17.781], [3.004, 2.692, 15.496], [1.1, 8.812, 22.989], [8.709, 0.637, 16.665], [3.452, 2.955, 18.186], [6.114, 3.886, 16.76], [4.909, 5.314, 21.445], [8.788, 8.819, 22.925], [8.752, 0.066, 20.969], [7.811, 5.771, 14.656], [6.029, 3.568, 21.149], [3.539, 1.819, 22.927], [8.757, 7.077, 20.959], [2.035, 7.805, 18.592], [0.784, 7.071, 21.16], [3.85, 6.87, 18.423], [2.803, 5.383, 17.179], [0.78, 3.39, 17.502], [3.54, 8.81, 22.915], [7.498, 7.068, 22.541], [9.845, 8.811, 19.315], [10.164, 5.323, 21.446], [5.939, 1.195, 16.948], [0.466, 7.805, 16.525], [7.493, 3.572, 22.541], [3.505, 7.048, 20.967], [7.448, 5.439, 16.653], [7.05, 7.847, 18.589], [10.165, 8.818, 21.458], [3.499, 0.071, 20.97], [3.5, 3.559, 20.961], [3.538, 5.306, 22.921], [10.165, 1.82, 21.453], [1.098, 1.821, 22.983], [1.095, 5.32, 22.979], [7.496, 0.07, 22.549], [5.227, 8.41, 15.587], [8.557, 7.027, 17.543], [0.777, 3.57, 21.163], [2.249, 0.066, 22.558], [6.349, 8.816, 22.973], [0.778, 0.068, 21.175], [5.916, 3.578, 18.746], [2.015, 9.259, 16.882], [6.344, 5.319, 22.97], [10.271, 5.377, 19.245], [8.785, 5.327, 22.912], [7.564, 2.226, 16.173], [4.516, 1.222, 15.576], [6.051, 2.116, 14.666], [7.393, 9.772, 18.981], [2.248, 7.062, 22.552], [0.078, 7.211, 18.466], [5.001, 8.522, 19.192], [4.908, 1.82, 21.451], [7.677, 2.314, 18.429], [6.346, 1.825, 22.974], [10.1, 1.879, 19.353], [5.213, 1.75, 19.406], [4.916, 8.814, 21.448], [9.269, 0.22, 18.594], [6.024, 0.069, 21.164], [5.858, 6.681, 17.283], [2.249, 3.566, 22.55], [6.03, 7.064, 21.15], [4.788, 5.262, 19.289], [7.502, 4.894, 18.788], [6.778, 0.923, 11.737], [3.583, 7.828, 16.545], [1.89, 9.914, 14.973], [2.199, 1.064, 19.211], [0.277, 6.041, 15.386], [0.505, 1.294, 13.825], [3.72, 10.485, 17.3], [6.656, 3.497, 12.971], [8.664, 2.512, 14.284], [0.271, 4.087, 14.648], [2.425, 3.649, 16.995], [8.786, 3.901, 16.69], [6.178, 7.629, 14.059], [3.442, 2.373, 13.049], [9.435, 9.29, 15.72], [10.167, 2.994, 13.437]]}, "structure_after_r2SCAN": {"cell_angstrom": [10.5, 10.5, 28.0], "elements": "Si Si Si O Si O Si O O O O Si Si Si Si O O Si O Si Si O O Si O Si O O Si O O Si O Si O Si Si O Si Si Si O O O O O O O O Si O O O O Si O O O O O O O O O O O O O O O O O O Hf Hf O O O O O O O O O Hf O O O O O O O O Hf O O O Hf O Hf O O Hf O Hf Hf Hf O O O Hf O O Hf Hf O O Hf O O Hf Hf O O O Hf Hf O O Hf Hf O Hf O O O O Hf Hf O O Hf O O O Ag O O Ag Ag O O Ag O O Mo O O Ag Ag Mo", "tags": "10111100011101110101110110100110100001000111000001010100100100000101011121111211211122212221211122121122112222222211222211212111121121211212122111111111111111111", "positions_angstrom": [[3.002, 7.077, 10.882], [4.583, 10.281, 5.936], [5.687, 6.116, 10.87], [0.681, 0.158, 10.523], [9.619, 8.814, 12.037], [8.302, 3.751, 9.899], [7.96, 3.932, 8.322], [3.571, 0.845, 5.178], [2.392, 4.998, 7.44], [1.538, 3.479, 12.408], [6.044, 6.906, 9.507], [7.477, 6.82, 13.306], [2.43, 1.911, 5.695], [2.232, 10.252, 10.774], [4.582, 3.21, 10.223], [3.083, 0.59, 9.684], [4.439, 0.126, 7.539], [1.781, 4.382, 11.115], [9.932, 1.533, 7.195], [9.439, 4.64, 10.645], [9.732, 0.796, 10.89], [4.462, 6.912, 11.593], [4.771, 2.489, 8.717], [1.359, 10.457, 13.492], [5.433, 4.584, 10.44], [3.667, 1.329, 8.341], [3.26, 6.48, 9.403], [2.744, 3.464, 5.267], [8.448, 7.494, 6.493], [8.741, 7.742, 12.848], [2.498, 0.207, 12.324], [3.612, 7.319, 6.223], [2.022, 5.967, 11.578], [7.721, 10.218, 5.755], [0.664, 5.128, 5.574], [2.115, 6.365, 8.272], [6.062, 6.389, 7.962], [9.779, 2.205, 11.578], [2.249, 4.91, 5.816], [8.604, 1.15, 8.048], [9.87, 1.815, 5.591], [3.026, 3.726, 10.302], [9.909, 8.358, 10.502], [8.988, 6.095, 10.005], [9.361, 3.34, 5.253], [0.924, 1.578, 5.126], [7.606, 2.42, 7.863], [9.434, 7.773, 7.771], [8.337, 8.736, 5.453], [9.827, 7.273, 9.288], [4.711, 6.505, 7.102], [5.004, 2.214, 11.411], [7.852, 10.403, 7.367], [8.864, 10.259, 11.869], [9.651, 4.77, 5.997], [9.295, 4.494, 7.57], [0.776, 6.658, 9.042], [6.132, 10.405, 5.41], [3.072, 6.178, 5.167], [9.437, 4.558, 12.273], [4.128, 8.732, 5.637], [7.008, 7.414, 7.187], [8.808, 6.131, 5.663], [6.715, 4.896, 7.951], [2.352, 7.602, 7.233], [0.41, 9.189, 12.981], [8.712, 0.802, 5.011], [2.505, 8.628, 10.775], [2.51, 1.845, 7.322], [8.869, 0.799, 9.556], [6.878, 6.022, 11.992], [0.464, 4.321, 10.167], [8.922, 1.968, 22.671], [5.64, 0.124, 18.277], [9.367, 3.778, 18.498], [6.557, 9.21, 16.758], [4.908, 10.152, 14.435], [8.892, 3.719, 20.717], [0.817, 10.541, 17.587], [3.101, 2.813, 15.282], [1.238, 8.954, 22.745], [8.817, 0.757, 16.486], [3.577, 3.09, 17.958], [6.221, 4.003, 16.545], [5.047, 5.456, 21.201], [8.926, 8.96, 22.681], [8.89, 0.207, 20.725], [7.881, 5.795, 14.478], [6.167, 3.709, 20.905], [3.677, 1.96, 22.683], [8.895, 7.218, 20.716], [2.144, 7.91, 18.368], [0.922, 7.212, 20.916], [3.97, 6.992, 18.203], [2.942, 5.507, 16.936], [0.893, 3.545, 17.307], [3.678, 8.951, 22.671], [7.636, 7.209, 22.298], [9.986, 8.936, 19.084], [10.302, 5.464, 21.202], [6.041, 1.314, 16.726], [0.58, 7.932, 16.295], [7.631, 3.714, 22.297], [3.643, 7.19, 20.723], [7.552, 5.556, 16.477], [7.175, 7.961, 18.402], [10.302, 8.959, 21.214], [3.637, 0.213, 20.726], [3.638, 3.7, 20.718], [3.676, 5.447, 22.677], [10.303, 1.962, 21.21], [1.236, 1.962, 22.74], [1.233, 5.462, 22.735], [7.634, 0.211, 22.305], [5.362, 8.52, 15.407], [8.674, 7.158, 17.328], [0.915, 3.712, 20.919], [2.387, 0.207, 22.315], [6.487, 8.957, 22.729], [0.916, 0.209, 20.931], [6.016, 3.701, 18.533], [2.141, 9.375, 16.731], [6.481, 5.46, 22.727], [10.394, 5.503, 19.012], [8.923, 5.468, 22.668], [7.673, 2.34, 15.994], [4.591, 1.3, 15.388], [6.143, 2.198, 14.443], [7.527, 9.871, 18.783], [2.386, 7.204, 22.308], [0.182, 7.327, 18.234], [5.125, 8.649, 18.962], [5.046, 1.961, 21.207], [7.784, 2.442, 18.234], [6.484, 1.967, 22.73], [10.236, 2.014, 19.116], [5.325, 1.877, 19.168], [5.054, 8.955, 21.205], [9.402, 0.34, 18.396], [6.162, 0.21, 20.921], [5.974, 6.819, 17.077], [2.386, 3.708, 22.306], [6.168, 7.206, 20.906], [4.91, 5.395, 19.054], [7.608, 5.028, 18.576], [6.73, 0.983, 12.367], [3.711, 7.957, 16.343], [2.08, 10.066, 14.856], [2.331, 1.247, 18.995], [0.444, 6.136, 15.198], [0.55, 1.346, 13.725], [3.864, 10.591, 17.092], [6.608, 3.788, 12.984], [8.721, 2.565, 14.147], [0.354, 4.162, 14.544], [2.531, 3.781, 16.776], [8.892, 4.022, 16.494], [6.306, 7.732, 13.886], [3.517, 2.556, 12.997], [9.445, 9.358, 15.609], [10.241, 3.058, 13.339]]}, "run_times": ["melt and quench of 2 cells with the learned potential PET-MAD, 64 runs (161 atoms): 1,907 to 6,423 s each on 4 vCPUs (AMD EPYC, Intel Xeon).", "r²SCAN relaxation, 124 runs (161 atoms): 119 to 1,151 s each on 16 vCPUs (AMD EPYC, Intel Xeon).", "HSE06 single point, 4 runs (161 atoms): 482 to 932 s each on 16 vCPUs (AMD EPYC, Intel Xeon)."]}